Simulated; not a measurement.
{"material": "amorphous SiO₂/largely crystalline HfO₂ with an oxide layer of 50% Sr and 50% Zr, at 10.9×10¹⁴ cations/cm²", "family": "thinner and thicker dipole layers between amorphous silica and largely crystalline hafnia", "design": {"dopant": "Zr", "codopant": "Sr", "share": 50, "cations": 12}, "added_cations_1e14_per_cm2": {"Sr": 5.44, "Zr": 5.44}, "method": "Learned potentials made this structure. NEP89 quenched the two films, and PET-MAD relaxed them, and then, with every mass set to 25 u, melted the middle of the stack at 5000 K, held it at 3200 K for 4.5 ps, cooled it to 1400 K in 9 ps and then to 100 K, and relaxed it. r²SCAN at 500 eV (PAW, Γ point, dipole correction) then relaxed it for up to 12 steps, towards 0.12 eV/Å. Atoms tagged 0 stayed where the potentials put them, and those tagged 2 moved as one body. The undoped stacks' and crystalline oxides' values were calculated beforehand in the DFT code, with the same PAW files. A threshold shift is the vacuum step of a blank, which is the same stack with a layer of HfO₂, less this stack's. The blank's layer has as many cations as this one. What HSE06 adds to the blank is taken from a blank with eight. No cell was tested for whether bonds still join the silica to the hafnia.", "check_against_measurements": "At this dose the method failed its check. With La, Al and Y, mean shifts from the blank were 0.37 V off, where predicting no shift gives 0.29, though the three came out in the measured order. From the stack with no layer, which wasn't the check's zero, they were 0.20 V off. The measured values were interpolated or scaled from other doses, and the other elements and quantities are unchecked at this one. Measured with Sr alone, in other stacks: the most negative of five caps of unknown dose (Kirsch et al., Applied Physics Letters, 2008), whose shifts were 0.25 to 0.6 V in size (Sivasubramani et al., VLSI Symposium 2007). No measured shift was compared for Zr.", "limits": "There is no silicon channel, gate metal or fixed charge, and the layer was put at the interface by hand. The potentials have no explicit long-range electrostatics. PET-MAD's energies favour large dipoles more than r²SCAN's do, so it probably exaggerates differences between layers. The slab's free faces can set its gap. The melt's height is fixed by an assumed volume for each oxide, which the added thickness mostly repeats.", "note": "This is one small glass. Its step scatters from glass to glass by 0.6 to 1.2 V, depending on the layer, so only the mean of many is a prediction. A state's shares are as the DFT code divides it among the atoms, and another division would give other shares.", "zero_of_the_shifts": "The blank only adds HfO₂ to HfO₂, which should shift nothing, yet its vacuum step lies 0.41 ± 0.05 V from that of the stack with no layer, for an unknown cause. So the zero of these shifts is unsure by about that much, and those from the blank were mostly more negative than the measured ones.", "threshold_shift_of_all_cells_V": {"mean": -0.906, "standard_error": 0.074, "cells": 127, "mean_from_the_stack_with_no_layer": -0.501}, "r2SCAN": {"vacuum_step_hafnia_less_silica_eV": -0.044, "slab_gap_eV": 3.815, "highest_filled_state_shares": {"O": 0.94, "Si": 0.0, "Hf": 0.05, "Sr": 0.0, "Zr": 0.01}, "lowest_empty_state_shares": {"O": 0.34, "Si": 0.02, "Hf": 0.02, "Sr": 0.03, "Zr": 0.59}, "threshold_shift_V": -1.732, "largest_force_left_eV_per_angstrom": 0.035, "dopants": {"Sr": {"effective_coordination_number": 4.99, "oxygen_bond_angstrom": 2.507, "share_of_its_oxygens_on_Si": 0.5, "share_of_its_oxygens_on_Hf": 0.57}, "Zr": {"effective_coordination_number": 5.26, "oxygen_bond_angstrom": 2.085, "share_of_its_oxygens_on_Si": 0.42, "share_of_its_oxygens_on_Hf": 0.5}}, "Si_O_Si_bridges": 39, "oxygens_on_one_Si": 18, "O_O_bonds": 0}, "structure_from_the_learned_potentials": {"cell_angstrom": [10.5, 10.5, 30.0], "elements": "O Si O Si O O O O O O Si O Si O O O O Si O Si O O O Si O O Si O O O O Si Si Si O O Si O Si O O O O O O O Si Si Si O Si O Si Si O Si O O O O Si O Si Si O O O O O O Si O O Hf O O O O O O O Hf O O Hf O O Hf Hf Hf Hf O O O O O Hf O O O O O Hf O Hf Hf Hf O Hf O Hf Hf O O O Hf O Hf Hf O O O O Hf O O O O O O Hf O O Hf O O Hf O O Hf Hf O O O Sr Zr O Zr O Zr O O O O O O O O Zr O O O Sr Sr Zr O O O Zr Sr O Sr O Sr", "tags": "100011000101101101011011100110011111000111001110001001111000010000000100112112122211122211122211212112212121122112112112212212222112221121122211111111111111111111111111111111", "positions_angstrom": [[1.172, 4.417, 12.421], [8.499, 0.38, 6.234], [6.005, 5.307, 7.826], [9.253, 5.872, 6.769], [10.122, 2.413, 12.6], [7.217, 4.08, 9.467], [2.183, 1.842, 8.015], [8.112, 10.235, 7.677], [0.698, 2.908, 6.094], [6.528, 0.714, 9.74], [9.8, 2.844, 6.941], [8.77, 10.441, 11.162], [0.964, 1.695, 9.149], [5.594, 0.103, 7.208], [5.194, 2.758, 15.598], [8.808, 4.643, 11.576], [1.512, 9.627, 7.683], [3.344, 5.108, 16.134], [10.091, 1.973, 8.278], [7.384, 0.769, 11.144], [4.698, 3.891, 9.928], [7.318, 10.379, 5.222], [7.862, 2.309, 11.187], [4.816, 4.411, 11.54], [6.386, 6.093, 18.938], [7.854, 5.862, 5.937], [1.434, 7.113, 5.92], [0.38, 8.833, 11.626], [0.953, 7.03, 13.283], [1.994, 0.681, 5.654], [9.397, 4.352, 7.308], [10.08, 9.741, 10.532], [7.554, 5.155, 10.618], [1.175, 2.842, 12.084], [7.855, 6.689, 10.239], [6.516, 0.459, 12.443], [5.011, 2.874, 6.019], [5.503, 6.865, 5.719], [4.252, 7.87, 5.727], [6.846, 8.716, 8.909], [0.542, 9.657, 13.951], [0.671, 0.306, 9.967], [9.069, 6.907, 8.033], [4.816, 9.271, 5.011], [9.498, 8.702, 9.49], [8.922, 8.044, 13.441], [8.933, 5.084, 16.365], [2.5, 8.381, 8.075], [2.096, 2.129, 6.41], [8.59, 2.023, 6.212], [10.465, 8.342, 13.19], [5.71, 4.23, 5.438], [5.738, 3.947, 8.702], [8.209, 7.81, 9.094], [3.15, 4.569, 14.584], [8.701, 3.152, 12.24], [6.298, 5.22, 11.663], [1.685, 7.072, 7.539], [0.053, 6.23, 5.801], [9.991, 10.393, 5.928], [1.025, 9.971, 6.153], [5.062, 3.155, 12.571], [6.66, 10.376, 8.389], [6.28, 5.552, 6.225], [3.852, 8.416, 7.194], [5.303, 1.534, 5.137], [3.381, 3.003, 5.985], [5.571, 2.79, 7.564], [1.128, 8.597, 5.325], [3.073, 3.712, 16.97], [5.718, 0.02, 5.584], [2.946, 6.941, 5.234], [1.043, 5.41, 21.349], [9.856, 1.474, 20.874], [6.383, 9.355, 23.169], [7.949, 3.095, 13.677], [8.329, 7.978, 20.943], [6.381, 4.108, 23.171], [3.209, 8.447, 20.041], [8.134, 3.782, 24.982], [8.133, 9.033, 24.982], [4.631, 5.222, 23.464], [2.212, 1.96, 12.951], [10.279, 7.748, 19.179], [2.655, 6.671, 20.827], [9.882, 9.356, 23.166], [1.14, 1.34, 24.929], [8.132, 10.471, 23.456], [1.263, 9.392, 19.808], [2.901, 1.611, 20.893], [0.843, 7.096, 17.599], [9.885, 1.382, 22.975], [4.634, 1.34, 24.928], [2.88, 4.109, 23.171], [7.583, 5.952, 16.215], [1.06, 7.975, 21.268], [4.634, 10.47, 23.457], [4.509, 2.77, 20.675], [1.13, 3.78, 24.989], [7.376, 1.188, 15.444], [7.635, 8.581, 17.787], [6.382, 6.632, 22.979], [2.882, 7.886, 24.561], [8.2, 5.506, 21.316], [2.882, 2.633, 24.556], [4.6, 9.764, 19.282], [9.883, 2.636, 24.557], [1.674, 8.992, 17.789], [1.172, 9.786, 15.952], [1.128, 9.033, 24.983], [1.132, 5.22, 23.464], [9.923, 6.674, 20.928], [6.279, 2.91, 18.724], [2.885, 1.386, 22.969], [4.675, 5.826, 16.614], [4.558, 9.536, 15.824], [4.628, 3.78, 24.985], [8.031, 9.423, 19.61], [6.23, 7.181, 17.275], [9.886, 4.105, 23.17], [8.125, 1.343, 24.926], [1.181, 0.204, 21.399], [1.138, 6.592, 24.933], [1.131, 10.472, 23.456], [4.665, 0.258, 21.212], [2.887, 6.636, 22.977], [2.881, 9.36, 23.174], [9.882, 6.632, 22.979], [8.134, 6.592, 24.934], [2.301, 0.987, 16.117], [6.453, 1.809, 20.635], [6.381, 1.382, 22.97], [4.634, 9.03, 24.982], [6.383, 7.884, 24.561], [6.055, 8.571, 20.113], [8.057, 0.216, 21.331], [9.883, 7.888, 24.558], [4.581, 5.854, 21.168], [1.95, 6.009, 16.132], [6.38, 2.635, 24.554], [8.134, 5.222, 23.462], [4.633, 6.589, 24.939], [1.083, 2.517, 20.296], [8.303, 2.626, 20.56], [8.381, 9.331, 15.555], [1.106, 5.246, 14.282], [3.678, 5.451, 11.774], [6.025, 1.895, 13.856], [2.162, 5.974, 18.944], [6.253, 1.829, 17.131], [6.065, 8.311, 15.32], [4.842, 0.466, 17.277], [2.865, 8.974, 15.064], [2.81, 0.396, 19.322], [9.628, 5.196, 14.861], [6.593, 0.42, 19.127], [2.704, 8.28, 9.642], [9.891, 10.478, 19.448], [6.551, 6.737, 20.836], [4.673, 8.476, 17.606], [10.459, 8.11, 16.11], [4.421, 0.657, 14.315], [0.949, 3.629, 18.191], [1.813, 6.429, 10.825], [3.051, 2.398, 15.091], [10.066, 0.674, 15.98], [0.868, 3.197, 15.135], [9.972, 5.506, 17.527], [9.519, 2.325, 15.134], [2.691, 10.068, 12.734], [1.253, 2.698, 10.43], [4.558, 4.528, 18.964], [8.724, 3.449, 16.597], [7.279, 6.373, 13.807]]}, "structure_after_r2SCAN": {"cell_angstrom": [10.5, 10.5, 30.0], "elements": "O Si O Si O O O O O O Si O Si O O O O Si O Si O O O Si O O Si O O O O Si Si Si O O Si O Si O O O O O O O Si Si Si O Si O Si Si O Si O O O O Si O Si Si O O O O O O Si O O Hf O O O O O O O Hf O O Hf O O Hf Hf Hf Hf O O O O O Hf O O O O O Hf O Hf Hf Hf O Hf O Hf Hf O O O Hf O Hf Hf O O O O Hf O O O O O O Hf O O Hf O O Hf O O Hf Hf O O O Sr Zr O Zr O Zr O O O O O O O O Zr O O O Sr Sr Zr O O O Zr Sr O Sr O Sr", "tags": "100011000101101101011011100110011111000111001110001001111000010000000100112112122211122211122211212112212121122112112112212212222112221121122211111111111111111111111111111111", "positions_angstrom": [[1.078, 4.575, 12.33], [8.499, 0.38, 6.234], [6.005, 5.307, 7.826], [9.253, 5.872, 6.769], [10.096, 2.519, 12.52], [7.207, 4.112, 9.453], [2.183, 1.842, 8.015], [8.112, 10.235, 7.677], [0.698, 2.908, 6.094], [6.493, 0.712, 9.731], [9.8, 2.844, 6.941], [8.75, 10.441, 11.096], [0.967, 1.743, 9.148], [5.594, 0.103, 7.208], [5.036, 2.963, 15.417], [8.798, 4.695, 11.471], [1.512, 9.627, 7.683], [3.174, 5.363, 15.962], [10.091, 1.973, 8.278], [7.388, 0.802, 11.115], [4.664, 3.939, 9.885], [7.318, 10.379, 5.222], [7.917, 2.32, 11.047], [4.771, 4.534, 11.466], [6.132, 6.486, 18.779], [7.854, 5.862, 5.937], [1.434, 7.113, 5.92], [0.322, 8.814, 11.494], [0.807, 7.175, 13.238], [1.994, 0.681, 5.654], [9.397, 4.352, 7.308], [10.066, 9.783, 10.446], [7.537, 5.231, 10.569], [1.122, 3.004, 12.021], [7.883, 6.764, 10.222], [6.545, 0.547, 12.435], [5.011, 2.874, 6.019], [5.503, 6.865, 5.719], [4.252, 7.87, 5.727], [6.828, 8.724, 8.883], [0.378, 9.878, 13.712], [0.697, 0.362, 9.98], [9.069, 6.907, 8.033], [4.816, 9.271, 5.011], [9.499, 8.8, 9.339], [8.775, 8.215, 13.278], [8.697, 5.352, 16.23], [2.5, 8.381, 8.075], [2.096, 2.129, 6.41], [8.59, 2.023, 6.212], [10.332, 8.479, 13.084], [5.71, 4.23, 5.438], [5.738, 3.947, 8.702], [8.217, 7.857, 9.059], [2.966, 4.788, 14.431], [8.675, 3.211, 12.119], [6.262, 5.33, 11.577], [1.685, 7.072, 7.539], [0.053, 6.23, 5.801], [9.991, 10.393, 5.928], [1.025, 9.971, 6.153], [4.995, 3.285, 12.483], [6.66, 10.376, 8.389], [6.28, 5.552, 6.225], [3.852, 8.416, 7.194], [5.303, 1.534, 5.137], [3.381, 3.003, 5.985], [5.571, 2.79, 7.564], [1.128, 8.597, 5.325], [2.957, 3.977, 16.825], [5.718, 0.02, 5.584], [2.946, 6.941, 5.234], [0.748, 5.886, 21.123], [9.563, 1.94, 20.651], [6.081, 9.849, 22.944], [7.87, 3.174, 13.519], [8.059, 8.445, 20.727], [6.078, 4.602, 22.945], [2.92, 8.894, 19.827], [7.831, 4.276, 24.756], [7.83, 9.527, 24.757], [4.328, 5.716, 23.239], [2.17, 2.153, 12.888], [10.001, 8.139, 18.926], [2.374, 7.133, 20.625], [9.579, 9.85, 22.94], [0.837, 1.834, 24.704], [7.829, 10.965, 23.231], [0.966, 9.838, 19.571], [2.602, 2.046, 20.667], [0.62, 7.415, 17.43], [9.582, 1.875, 22.75], [4.331, 1.834, 24.703], [2.577, 4.603, 22.946], [7.366, 6.248, 16.063], [0.758, 8.444, 21.026], [4.331, 10.964, 23.232], [4.211, 3.209, 20.51], [0.828, 4.274, 24.764], [7.223, 1.445, 15.389], [7.391, 8.963, 17.568], [6.08, 7.126, 22.754], [2.579, 8.38, 24.335], [7.904, 5.982, 21.098], [2.579, 3.127, 24.331], [4.302, 10.175, 19.056], [9.58, 3.129, 24.332], [1.434, 9.325, 17.573], [0.991, 10.036, 15.717], [0.825, 9.527, 24.758], [0.83, 5.714, 23.238], [9.628, 7.116, 20.703], [5.98, 3.315, 18.547], [2.582, 1.88, 22.743], [4.483, 6.146, 16.396], [4.345, 9.798, 15.654], [4.325, 4.274, 24.759], [7.768, 9.859, 19.383], [6.018, 7.516, 17.108], [9.583, 4.599, 22.945], [7.823, 1.837, 24.701], [0.882, 0.664, 21.164], [0.836, 7.086, 24.707], [0.828, 10.966, 23.23], [4.381, 0.701, 20.956], [2.584, 7.13, 22.751], [2.578, 9.854, 22.949], [9.579, 7.126, 22.754], [7.832, 7.086, 24.709], [2.16, 1.197, 15.897], [6.169, 2.24, 20.459], [6.078, 1.876, 22.745], [4.331, 9.523, 24.757], [6.081, 8.378, 24.336], [5.793, 9.033, 19.884], [7.762, 0.672, 21.098], [9.58, 8.382, 24.333], [4.292, 6.328, 20.968], [1.731, 6.195, 16.005], [6.078, 3.128, 24.329], [7.832, 5.716, 23.236], [4.33, 7.083, 24.713], [0.791, 2.965, 20.071], [8.001, 3.086, 20.379], [8.193, 9.591, 15.341], [0.887, 5.408, 14.215], [3.661, 5.607, 11.673], [5.935, 2.034, 13.783], [1.947, 6.376, 18.747], [6.069, 2.11, 17.063], [5.857, 8.594, 15.117], [4.606, 0.766, 17.095], [2.685, 9.193, 14.846], [2.507, 0.832, 19.08], [9.38, 5.375, 14.721], [6.366, 0.867, 18.894], [2.712, 8.33, 9.635], [9.607, 10.932, 19.206], [6.271, 7.22, 20.647], [4.437, 8.775, 17.43], [10.294, 8.347, 15.846], [4.307, 0.837, 14.137], [0.77, 3.945, 17.911], [1.723, 6.538, 10.842], [2.962, 2.623, 14.942], [9.89, 0.891, 15.778], [0.675, 3.425, 15.096], [9.747, 5.822, 17.362], [9.315, 2.586, 15.065], [2.583, 10.229, 12.564], [1.235, 2.798, 10.373], [4.296, 4.945, 18.827], [8.495, 3.722, 16.52], [6.999, 6.706, 13.672]]}, "run_times": ["melt and quench of 2 cells with the learned potential PET-MAD, 64 runs (174 atoms): 2,868 to 5,263 s each on 4 vCPUs (AMD EPYC, Intel Xeon).", "r²SCAN relaxation, 127 runs (174 atoms): 126 to 1,047 s each on 16 vCPUs (AMD EPYC, Intel Xeon).", "HSE06 single point, 4 runs (174 atoms): 421 to 773 s each on 16 vCPUs (AMD EPYC)."]}